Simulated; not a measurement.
{"formula": "BeI2", "space_group": "I4_1/acd", "property": "relaxed structure and ground state", "method": {"name": "r²SCAN+rVV10", "program": "dft", "spin_orbit_shift_from": {"band gap": "r²SCAN+rVV10+SOC", "formation energy": "r²SCAN+rVV10+SOC"}, "in_general": "The crystal is relaxed with density functional theory in a plane-wave PAW code, using r²SCAN+rVV10, with spin. That is r²SCAN, a meta-GGA functional, with the nonlocal rVV10 term for dispersion forces. DFT starts from a learned potential's guess (PET-MAD or PET-OMat) where that lies near the starting structure, and from the starting structure too where the guess goes far. A few collinear magnetic orders are tried wherever a moment survives, and the relaxation keeps the starting symmetry unless such an order lowers it. All this is at 0 K, for perfectly ordered crystals, without zero-point energy, spin–orbit coupling or a Hubbard U."}, "caution": "Some of these results are doubtful; see the notes after them.", "structure": {"origin_choice": 2, "cell": {"a": 12.158, "c": 21.407}, "sites": [["Be", "32g", 0.0964, 0.1258, 0.3119], ["I", "16d", 0, 0.25, 0.0071], ["I", "16e", 0.2075, 0, 0.25], ["I", "32g", 0.0263, 0.0191, 0.8758]], "relaxed_in": "r²SCAN+rVV10", "starting_structure": "a measured one from the Crystallography Open Database", "before_relaxation": {"space_group": "I4_1/acd", "origin_choice": 2, "cell": {"a": 12.19, "c": 21.325}, "sites": [["Be", "32g", 0.094, 0.127, 0.3118], ["I", "16d", 0, 0.25, 0.0073], ["I", "16e", 0.2057, 0, 0.25], ["I", "32g", 0.0277, 0.0202, 0.8757]]}}, "values": {"volume_Å3_per_atom": 32.96, "density_g_per_cm3": 4.41, "formation_energy_eV_per_atom": -0.65, "cohesive_energy_eV_per_atom": 2.91, "band_gap_eV": 4.36, "least_direct_gap_eV": 4.36, "formation_energy_with_spin_orbit_eV_per_atom": -0.631, "band_gap_with_spin_orbit_eV": 4.02, "magnetic_order": "none"}, "measured": ["Measured at an unlisted temperature: a = 12.190 Å and c = 21.325 Å (Zhurnal Neorganicheskoi Khimii 45, 1619, 2000; COD 1526855). The relaxed volume is 0.1% smaller. In the measured cell, the relaxed fractional coordinates put every atom within 0.04 Å of its measured place."], "notes_on_the_results": {"notes": ["Relaxed BeI₂: space group I4_1/acd, 48 atoms in the primitive cell, 32.96 Å³ per atom, 4.41 g/cm³", "Neighbours: Be has 4 I at 2.40 to 2.43 Å [BeI₄ tetrahedron, angles 103 to 113°]. I1 has 2 Be at 2.41 Å (105° apart). I2 has 2 Be at 2.43 Å (113° apart). I3 has 2 Be at 2.40 and 2.42 Å (105° apart). The shortest Be–Be distance is 3.82 Å.", "Formation energy: −0.650 eV per atom, from hcp Be (space group P6_3/mmc) and solid I₂ (space group Cmce).", "Magnetism: no moments survive from a start with parallel spins.", "Band gap (r²SCAN+rVV10): 4.36 eV, direct, at Γ.", "Band gap in r²SCAN+rVV10, with spin–orbit coupling: 4.02 eV, against 4.36 eV without it. The edges weren't searched for, so the gap with it may be narrower. With it the gap is direct, or nearly so.", "In r²SCAN+rVV10 the coupling raises the formation energy by 0.019 eV per atom, to −0.631."], "on_the_method": {"caveats": ["The edges weren't searched for, so the gap with spin–orbit coupling may be narrower. With it the gap is direct, or nearly so."]}}, "run_times": {"this_calculation": ["The learned potential PET-MAD, first guess at the structure, which DFT may not use (48 atoms): 15 s on 4 vCPUs (AMD EPYC).", "r²SCAN+rVV10 single point, 3 runs (48 atoms): from 10 s (9 k-points) to 20 s (2×2×2 k-mesh, spin-polarised) on 16 vCPUs (AMD EPYC), summing to 46 s.", "r²SCAN+rVV10 relaxation (48 atoms, 2×2×2 k-mesh, 5 steps): 26 s on 16 vCPUs (AMD EPYC).", "r²SCAN+rVV10 single point with band energies, 3 runs (48 atoms, 2×2×2 k-mesh): from 13 s (bands at 4 k-points) to 23 s (bands at 15 k-points) on 16 vCPUs (AMD EPYC), summing to 52 s.", "r²SCAN+rVV10+SOC single point with band energies (48 atoms, 9 k-points, bands at 8 k-points): 56 s on 16 vCPUs (AMD EPYC).", "Together these used 49 vCPU-minutes."]}}